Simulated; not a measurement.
{"formula": "HoRhGe2", "space_group": "Immm", "property": "electric field gradients and quadrupole couplings", "method": {"name": "r²SCAN", "program": "our DFT code", "known_error": "In our tests on 74 crystals, 83 quadrupole couplings of various elements lay typically 10% from the measured ones, and within 25% four times in five, though small ones can be far off."}, "notes": ["The gradients are for atoms at rest. Vzz is the tensor's principal value of largest size. A coupling is the size of eQVzz/h, for the isotope's tabulated quadrupole moment Q (Stone, IAEA, INDC(NDS)-0833, 2021). A site's number counts its element's sites in the structure's order.", "In our tests on five metals of lanthanides with 4f in the core, each relaxed in both codes, our DFT code's and VASP's gradients at atoms other than the lanthanide and Pt differed by up to a quarter, and small ones and their asymmetries by more.", "Any hyperfine field from the 4f moments of Ho is left out.", "The remaining notes are on the crystal's structure and ground state.", "Ho is calculated as trivalent, with its 4f electrons held in the core, so their moment and levels are left out. Its PAW file is pslibrary's, regenerated with an added f projector that was set by agreement with VASP."], "caution": "Some of these results are doubtful; see the notes after them.", "structure": {"cell": {"a": 4.248, "b": 8.832, "c": 15.838}, "sites": [["Ho", "4g", 0, 0.2352, 0], ["Ho", "4i", 0, 0, 0.2059], ["Rh", "8l", 0, 0.2483, 0.3538], ["Ge", "4i", 0, 0, 0.4215], ["Ge", "4j", 0.5, 0, 0.0774], ["Ge", "8l", 0, 0.3467, 0.1985]], "relaxed_in": "r²SCAN", "starting_structure": "a calculated one from the Open Quantum Materials Database"}, "values": {"sites": {"Ho1": {"Vzz_1e21_V_per_m2": null}, "Ho2": {"Vzz_1e21_V_per_m2": null}, "Rh": {"Vzz_1e21_V_per_m2": -6.67, "asymmetry": 0.8}, "Ge1": {"Vzz_1e21_V_per_m2": -14.4, "asymmetry": 0.34, "Vzz_axis": "along b", "isotope": "73Ge", "quadrupole_coupling_size_MHz": 68.1, "highest_NQR_line_MHz": 11.3}, "Ge2": {"Vzz_1e21_V_per_m2": -5.84, "asymmetry": 0.55, "Vzz_axis": "along b", "isotope": "73Ge", "quadrupole_coupling_size_MHz": 27.7, "highest_NQR_line_MHz": 4.5}, "Ge3": {"Vzz_1e21_V_per_m2": 11.9, "asymmetry": 0.26, "Vzz_axis": "at 90° to its shortest bond (to Rh)", "isotope": "73Ge", "quadrupole_coupling_size_MHz": 56.4, "highest_NQR_line_MHz": 9.34}}}, "ground_state": {"method": "r²SCAN", "program": "our DFT code", "energy_above_hull_meV_per_atom": 0, "magnetic_order_without_4f_moments": "none"}, "notes_on_the_results": {"notes": ["In 10²¹ V/m², Vzz comes out as +12.7 (asymmetry 0.76) at Ho1 and −5.02 (asymmetry 0.44) at Ho2. That isn't given as a value, since the 4f electrons are frozen as a round shell, which leaves out their own gradient.", "By Löwdin's projections, Ge1's p orbital along the axis of Vzz holds 1.06 electrons, and the two across it 0.86 each on average; Ge2's p orbital along the axis of Vzz holds 1.09 electrons, and the two across it 1.00 each on average; Ge3's p orbital along the axis of Vzz holds 0.81 electrons, and the two across it 0.99 each on average. These counts move charge from anions to cations, so they compare only between sites with like neighbours, and to about 0.03 electron. In our tests an imbalance of under 0.2 electron followed the gradient poorly.", "At Rh, a coarser mesh of k-points may change the gradient by up to a quarter, or by 0.04 × 10²¹ V/m² where it is small.", "Where the asymmetry is near 1, Vzz's sign and axis say little."]}, "run_times": {"this_property": ["Our DFT code, r²SCAN single point with electric field gradients, 2 runs (16 atoms): 20 s (288 k-points) and 34 s (640 k-points) on 16 vCPUs (AMD EPYC).", "Our DFT code, r²SCAN single point (16 atoms, 288 k-points): 19 s on 16 vCPUs (AMD EPYC).", "Together these used 19 vCPU-minutes."]}}